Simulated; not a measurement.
{"material": "amorphous Ti₀.₆Ca₀.₄O₁.₆ on monolayer MoS₂", "family": "amorphous insulators on monolayer channels", "design": {"channel": "MoS2", "host": "Ti", "guest": "Ca", "share": 0.4, "nitrogen": 0}, "what": "one periodic stack of amorphous Ti₀.₆Ca₀.₄O₁.₆ and monolayer MoS₂, with two interfaces", "formula": "Ca18Mo12Ti27H8O76S24", "method": "A stack is periodic, with one perfect trigonal prismatic sheet of 12 formula units between the two faces of a film of the insulator. The film was melted and quenched alone by the learned potential PET-MAD, with every mass set to 25 u, and four hydrogens on each face, which extra anions balance (two H₂O in an oxide). Restraints kept it within 21 Å, the anions apart, and each hydrogen on an anion near its face. That potential, with D3's dispersion, laid the sheet on the film and set the stack's height. Then r²SCAN+rVV10 relaxed its atoms for up to about eight steps at Γ, and r²SCAN at one other k-point lined up the sheet and the film's middle by the potentials at their atoms. The insulator's edges are medians over 6 cells of the glass alone, which PET-MAD quenched and r²SCAN relaxed. They are from PBE0 with 1/ε∞ of exact exchange, in one snapshot of PET-MAD's zero-point and 300 K vibrations. The sheet is cut from the 2H crystal, as r²SCAN+rVV10 relaxes that. Its edges are the free sheet's in HSE06, each moved as spin–orbit coupling moves r²SCAN's. The code is our DFT code, but for the crystal, the spin–orbit shifts and the glass's ε∞, which are VASP's.", "check_against_measurements": {"summary": "This method failed its check, against 20 barriers for holes by photoemission on MoS₂ and WS₂ of one or more layers. A change of insulator was 1.31 eV off (root mean square), where 0.5 was allowed and predicting no change gives 1.28. The values were 1.0 eV off, and the worst, one each of TiO₂ and ZnO, 2.5 eV. Three changes of channel on silica were 0.95 eV off, against 0.57. Six conduction edges by internal photoemission were from 0.4 eV too low to 1.4 eV too high. These figures are from before hydrogen was tethered to the anions in the melt. The channel's gap, which the barrier for electrons subtracts, is unchecked, as are the density, the permittivity and the bonds.", "properties": {}}, "caveats": ["The barriers rest on the dipoles of the film's faces, which the potential and the assumed amount of hydrogen set, and the standard errors leave that out. The potential feels no long-range field, and nothing keeps a film unpolarised. So a stack's barriers are for the film's middle, between faces whose own can differ by 2 eV. An insulator that is grown on a sheet may meet it quite differently, and its screening of the sheet's gap isn't included.", "A stack has a gap if r²SCAN gives it over 0.3 eV at its one k-point. The others are averaged in, and the mean is unsound if they are the majority.", "By our own rule, a cell is partly crystallised if its cations' strongest Bragg peak is over half a perfect crystal's. Glassy ones have 0.15 to 0.4 of it, and some lie between.", "The hybrid's gaps of these glasses can miss those of real films by about 2 eV either way. Silica's is 9.9 eV against a measured 8.9 (Afanas'ev and Stesmans, 2000).", "The quick quench leaves defects in some films, such as molecules of water, or silicon with under four anions."], "against_photoemission": "This very pair wasn't compared. In the check's TiO₂ on monolayer MoS₂, the barrier for holes is within 0.1 eV of one group's measured value. In the check's TiO₂ on multilayer MoS₂, the barrier for holes is 2.49 eV above one group's measured value. Those two groups' measurements conflict by about 2.5 eV, once the calculated change with thickness is allowed for. This design may miss by another amount.", "this_stack": {"electron_barrier_ev": 1.985, "hole_barrier_ev": 1.416, "r2scan_gap_at_one_k_point_ev": 2.13}, "mean_of_all_stacks": {"electron_barrier_ev": 2.148, "hole_barrier_ev": 1.252, "percent_with_a_gap": 100.0}, "partly_crystallised": false, "strongest_bragg_peak_of_the_cations": 0.258, "closest_pair_across_without_hydrogen": {"atoms": "S–O", "angstrom": 3.05}, "hydrogens_on_no_anion": 0, "oxygens_with_two_or_more_hydrogens": 1, "quench_ps": 14.4, "structure_from_learned_potential": {"lattice_angstrom": [[11.0, 0.0, 0.0], [-5.5, 9.526, 0.0], [0.0, 0.0, 26.311]], "sites_fractional": [["Mo", 0.1654, 0.672, 0.0478], ["S", 0.8322, 0.3386, 0.989], ["S", 0.8341, 0.3403, 0.1073], ["Mo", 0.3317, 0.0051, 0.0481], ["S", 0.9989, 0.6715, 0.9885], ["S", 0.9993, 0.6727, 0.1066], ["Mo", 0.1651, 0.1729, 0.047], ["S", 0.8318, 0.8392, 0.9883], ["S", 0.8313, 0.8388, 0.106], ["Mo", 0.3323, 0.5064, 0.0473], ["S", 0.9981, 0.1725, 0.9883], ["S", 0.9991, 0.1728, 0.1065], ["Mo", 0.4991, 0.8392, 0.0478], ["S", 0.1654, 0.506, 0.9885], ["S", 0.1661, 0.506, 0.1066], ["Mo", 0.4998, 0.3401, 0.0483], ["S", 0.166, 0.0056, 0.9883], ["S", 0.164, 0.0068, 0.1058], ["Mo", 0.665, 0.6719, 0.0473], ["S", 0.3335, 0.3397, 0.9884], ["S", 0.3315, 0.3397, 0.1065], ["Mo", 0.8319, 0.0059, 0.0476], ["S", 0.499, 0.6732, 0.9883], ["S", 0.4987, 0.6721, 0.1065], ["Mo", 0.6681, 0.1726, 0.0488], ["S", 0.3315, 0.839, 0.9891], ["S", 0.3319, 0.8387, 0.1071], ["Mo", 0.8326, 0.5055, 0.0479], ["S", 0.5023, 0.1727, 0.9909], ["S", 0.4992, 0.1727, 0.1073], ["Mo", 0.9983, 0.8383, 0.0472], ["S", 0.6659, 0.5052, 0.9887], ["S", 0.6663, 0.507, 0.1069], ["Mo", 0.9991, 0.3393, 0.0476], ["S", 0.6659, 0.0065, 0.9889], ["S", 0.6663, 0.0052, 0.1073], ["O", 0.8478, 0.3133, 0.6255], ["Ca", 0.8171, 0.5094, 0.3579], ["O", 0.5948, 0.7135, 0.6888], ["O", 0.6774, 0.1116, 0.5223], ["Ca", 0.1574, 0.2351, 0.5235], ["Ti", 0.4233, 0.5257, 0.4817], ["Ti", 0.5041, 0.7656, 0.8366], ["O", 0.3553, 0.4345, 0.546], ["O", 0.399, 0.9789, 0.4989], ["O", 0.7175, 0.5366, 0.7181], ["Ti", 0.8098, 0.5453, 0.4827], ["O", 0.469, 0.9032, 0.2928], ["Ti", 0.2194, 0.0556, 0.2743], ["O", 0.7385, 0.6131, 0.2969], ["O", 0.7392, 0.0777, 0.3185], ["O", 0.5051, 0.5814, 0.4092], ["Ti", 0.8937, 0.0411, 0.4732], ["O", 0.6884, 0.9306, 0.8279], ["O", 0.0014, 0.7794, 0.6281], ["Ti", 0.5757, 0.5343, 0.6792], ["O", 0.8755, 0.6751, 0.5307], ["Ti", 0.5135, 0.4256, 0.5743], ["O", 0.6641, 0.578, 0.6119], ["Ti", 0.6951, 0.7378, 0.4083], ["O", 0.4505, 0.7699, 0.7722], ["O", 0.8073, 0.8468, 0.3555], ["O", 0.0315, 0.9563, 0.2907], ["O", 0.3021, 0.6035, 0.8554], ["O", 0.9199, 0.771, 0.2167], ["O", 0.3773, 0.1428, 0.8862], ["Ca", 0.1029, 0.8227, 0.5444], ["O", 0.9453, 0.5848, 0.7874], ["O", 0.5123, 0.0868, 0.3876], ["Ti", 0.8635, 0.1854, 0.3674], ["Ti", 0.1436, 0.3925, 0.3914], ["O", 0.1246, 0.063, 0.6739], ["O", 0.3883, 0.2239, 0.4465], ["Ca", 0.3395, 0.4349, 0.8065], ["O", 0.1428, 0.7938, 0.7174], ["O", 0.5642, 0.6438, 0.8266], ["O", 0.218, 0.0595, 0.5329], ["O", 0.2739, 0.8587, 0.6045], ["O", 0.597, 0.5347, 0.5066], ["O", 0.1917, 0.9518, 0.2151], ["Ca", 0.4809, 0.4462, 0.3009], ["Ti", 0.1167, 0.7056, 0.4092], ["O", 0.7779, 0.1122, 0.4286], ["Ca", 0.4886, 0.0663, 0.5782], ["O", 0.9749, 0.551, 0.6836], ["O", 0.95, 0.2347, 0.4989], ["Ti", 0.8345, 0.7959, 0.2851], ["O", 0.4267, 0.2811, 0.7923], ["O", 0.9046, 0.2163, 0.8119], ["O", 0.4189, 0.4888, 0.7254], ["Ca", 0.8398, 0.5134, 0.6031], ["O", 0.2353, 0.406, 0.4511], ["Ca", 0.7293, 0.764, 0.55], ["O", 0.4839, 0.6656, 0.3057], ["O", 0.5466, 0.2907, 0.5669], ["O", 0.7196, 0.8523, 0.26], ["Ti", 0.4051, 0.642, 0.3663], ["O", 0.0229, 0.7145, 0.3582], ["Ca", 0.2045, 0.0485, 0.754], ["Ti", 0.1479, 0.7428, 0.6494], ["Ti", 0.2927, 0.0459, 0.4757], ["O", 0.7397, 0.0222, 0.7279], ["O", 0.049, 0.058, 0.4503], ["O", 0.609, 0.1515, 0.8232], ["O", 0.5588, 0.8269, 0.3813], ["Ti", 0.7914, 0.1885, 0.687], ["O", 0.2197, 0.5483, 0.7555], ["Ti", 0.9634, 0.9097, 0.6636], ["Ti", 0.367, 0.6276, 0.7125], ["O", 0.2592, 0.986, 0.3344], ["O", 0.99, 0.2848, 0.6933], ["O", 0.0798, 0.2976, 0.597], ["O", 0.2583, 0.2452, 0.275], ["O", 0.7515, 0.2687, 0.737], ["O", 0.2817, 0.4419, 0.3475], ["O", 0.2355, 0.6291, 0.3908], ["Ti", 0.4343, 0.0314, 0.8508], ["O", 0.648, 0.0601, 0.64], ["O", 0.2987, 0.9597, 0.805], ["O", 0.8225, 0.9334, 0.6393], ["O", 0.953, 0.3769, 0.3724], ["O", 0.1587, 0.2271, 0.7701], ["Ca", 0.2231, 0.7321, 0.7963], ["Ca", 0.337, 0.6576, 0.5814], ["O", 0.1668, 0.8765, 0.4411], ["Ti", 0.6175, 0.8829, 0.3101], ["Ca", 0.7168, 0.8052, 0.7629], ["O", 0.8235, 0.4116, 0.5249], ["O", 0.5712, 0.8172, 0.5875], ["O", 0.413, 0.7883, 0.6702], ["Ti", 0.7973, 0.2588, 0.4867], ["O", 0.9066, 0.9924, 0.5368], ["O", 0.4383, 0.3797, 0.6428], ["O", 0.0931, 0.5886, 0.5976], ["Ca", 0.657, 0.3688, 0.7847], ["Ti", 0.9339, 0.652, 0.7281], ["O", 0.717, 0.3462, 0.4387], ["O", 0.9181, 0.8259, 0.728], ["O", 0.0354, 0.2006, 0.3706], ["Ti", 0.6028, 0.8724, 0.6515], ["Ti", 0.7353, 0.0967, 0.7951], ["O", 0.731, 0.852, 0.4627], ["Ca", 0.217, 0.3001, 0.6811], ["Ca", 0.8429, 0.12, 0.5824], ["Ca", 0.5494, 0.9289, 0.4576], ["O", 0.5722, 0.3546, 0.3531], ["Ti", 0.5425, 0.2582, 0.4091], ["Ca", 0.9931, 0.4064, 0.763], ["O", 0.7742, 0.632, 0.4225], ["O", 0.4302, 0.1405, 0.2694], ["O", 0.4301, 0.6833, 0.4957], ["Ca", 0.0528, 0.946, 0.378], ["Ti", 0.4424, 0.0413, 0.3199], ["O", 0.9822, 0.587, 0.4521], ["O", 0.2465, 0.5206, 0.6571], ["O", 0.4365, 0.8801, 0.874], ["Ti", 0.046, 0.4122, 0.6334], ["H", 0.0218, 0.8357, 0.2105], ["H", 0.2721, 0.9611, 0.1972], ["H", 0.8711, 0.7561, 0.1848], ["H", 0.1845, 0.2587, 0.2886], ["H", 0.4231, 0.1956, 0.9163], ["H", 0.0627, 0.2002, 0.7789], ["H", 0.2827, 0.6059, 0.891], ["H", 0.4019, 0.2343, 0.8253]]}, "structure_after_r2scan": {"lattice_angstrom": [[11.0, 0.0, 0.0], [-5.5, 9.526, 0.0], [0.0, 0.0, 26.311]], "sites_fractional": [["Mo", 0.183, 0.7214, 0.051], ["S", 0.8486, 0.3871, 0.9922], ["S", 0.8504, 0.3883, 0.1111], ["Mo", 0.3485, 0.0547, 0.0519], ["S", 0.0156, 0.7208, 0.9918], ["S", 0.017, 0.7208, 0.1101], ["Mo", 0.1822, 0.221, 0.051], ["S", 0.8491, 0.8877, 0.992], ["S", 0.8491, 0.8873, 0.1107], ["Mo", 0.3494, 0.5546, 0.0509], ["S", 0.0151, 0.2206, 0.9918], ["S", 0.016, 0.2212, 0.1105], ["Mo", 0.516, 0.8881, 0.0514], ["S", 0.1826, 0.5544, 0.9916], ["S", 0.183, 0.5547, 0.1103], ["Mo", 0.5161, 0.3886, 0.052], ["S", 0.1822, 0.054, 0.9919], ["S", 0.1817, 0.0556, 0.1105], ["Mo", 0.6823, 0.7209, 0.0513], ["S", 0.3499, 0.3876, 0.9918], ["S", 0.3482, 0.3879, 0.1107], ["Mo", 0.8489, 0.0543, 0.0515], ["S", 0.5162, 0.7219, 0.9916], ["S", 0.5155, 0.7207, 0.1105], ["Mo", 0.6835, 0.221, 0.0523], ["S", 0.3496, 0.8893, 0.9921], ["S", 0.349, 0.8875, 0.1107], ["Mo", 0.8492, 0.5541, 0.0515], ["S", 0.5178, 0.2225, 0.994], ["S", 0.5157, 0.2212, 0.1115], ["Mo", 0.0161, 0.8878, 0.0513], ["S", 0.6823, 0.554, 0.9922], ["S", 0.683, 0.5551, 0.111], ["Mo", 0.0159, 0.3878, 0.0512], ["S", 0.6826, 0.0549, 0.9921], ["S", 0.6826, 0.0536, 0.1112], ["O", 0.8405, 0.297, 0.6248], ["Ca", 0.823, 0.4924, 0.3597], ["O", 0.5678, 0.6984, 0.6855], ["O", 0.6781, 0.0998, 0.5218], ["Ca", 0.1562, 0.2221, 0.5227], ["Ti", 0.4281, 0.4998, 0.4754], ["Ti", 0.4973, 0.762, 0.8343], ["O", 0.3556, 0.4168, 0.5418], ["O", 0.4059, 0.9692, 0.497], ["O", 0.7064, 0.5253, 0.7102], ["Ti", 0.8098, 0.5303, 0.4813], ["O", 0.47, 0.9014, 0.292], ["Ti", 0.2226, 0.0399, 0.2697], ["O", 0.7316, 0.6029, 0.3069], ["O", 0.7375, 0.0643, 0.3182], ["O", 0.5078, 0.5594, 0.4025], ["Ti", 0.8927, 0.0182, 0.475], ["O", 0.6782, 0.9278, 0.8284], ["O", 0.9518, 0.7482, 0.6339], ["Ti", 0.5591, 0.519, 0.6764], ["O", 0.8721, 0.6615, 0.5287], ["Ti", 0.511, 0.4068, 0.5734], ["O", 0.6454, 0.5679, 0.6081], ["Ti", 0.6996, 0.7233, 0.4043], ["O", 0.4462, 0.7628, 0.7688], ["O", 0.8251, 0.8484, 0.3579], ["O", 0.0358, 0.9437, 0.2899], ["O", 0.3026, 0.5962, 0.8563], ["O", 0.9029, 0.7465, 0.2184], ["O", 0.3621, 0.116, 0.8922], ["Ca", 0.0719, 0.849, 0.5583], ["O", 0.9234, 0.5715, 0.7808], ["O", 0.511, 0.0575, 0.3888], ["Ti", 0.8662, 0.1626, 0.3669], ["Ti", 0.1441, 0.374, 0.389], ["O", 0.0925, 0.0382, 0.6664], ["O", 0.388, 0.2027, 0.4415], ["Ca", 0.3356, 0.427, 0.8088], ["O", 0.1331, 0.7806, 0.7169], ["O", 0.5602, 0.6435, 0.8247], ["O", 0.2366, 0.0645, 0.5326], ["O", 0.2513, 0.8784, 0.6103], ["O", 0.5963, 0.5053, 0.5029], ["O", 0.1747, 0.9208, 0.2123], ["Ca", 0.4823, 0.4309, 0.3051], ["Ti", 0.1172, 0.6949, 0.4055], ["O", 0.7827, 0.0917, 0.4285], ["Ca", 0.4785, 0.0566, 0.5766], ["O", 0.975, 0.5311, 0.6826], ["O", 0.9483, 0.2109, 0.4999], ["Ti", 0.8379, 0.784, 0.2899], ["O", 0.4543, 0.3134, 0.8116], ["O", 0.9012, 0.2172, 0.8124], ["O", 0.4113, 0.4727, 0.7261], ["Ca", 0.8299, 0.4991, 0.6022], ["O", 0.2364, 0.3843, 0.4481], ["Ca", 0.7086, 0.7394, 0.545], ["O", 0.4751, 0.6554, 0.3018], ["O", 0.5727, 0.2908, 0.5725], ["O", 0.7234, 0.8387, 0.2626], ["Ti", 0.4034, 0.6267, 0.3635], ["O", 0.026, 0.7042, 0.3534], ["Ca", 0.148, 0.9962, 0.7488], ["Ti", 0.188, 0.7368, 0.6516], ["Ti", 0.2943, 0.0286, 0.4743], ["O", 0.739, 0.0184, 0.7302], ["O", 0.0508, 0.0417, 0.4531], ["O", 0.6045, 0.1508, 0.8231], ["O", 0.5632, 0.809, 0.3789], ["Ti", 0.7797, 0.1734, 0.6867], ["O", 0.2116, 0.5374, 0.7575], ["Ti", 0.9275, 0.8844, 0.6628], ["Ti", 0.3526, 0.6065, 0.7126], ["O", 0.2742, 0.9914, 0.3319], ["O", 0.9793, 0.2674, 0.6929], ["O", 0.0777, 0.2937, 0.5947], ["O", 0.2639, 0.2308, 0.2737], ["O", 0.7427, 0.258, 0.736], ["O", 0.2829, 0.4266, 0.3449], ["O", 0.2344, 0.6124, 0.389], ["Ti", 0.4233, 0.0304, 0.8452], ["O", 0.6283, 0.0403, 0.6399], ["O", 0.2914, 0.9661, 0.7978], ["O", 0.7841, 0.9117, 0.6367], ["O", 0.9541, 0.3537, 0.3723], ["O", 0.1598, 0.2086, 0.768], ["Ca", 0.2275, 0.7356, 0.7955], ["Ca", 0.3178, 0.5988, 0.5724], ["O", 0.1692, 0.866, 0.4372], ["Ti", 0.6123, 0.8701, 0.3084], ["Ca", 0.7007, 0.7999, 0.7605], ["O", 0.8351, 0.4013, 0.5225], ["O", 0.539, 0.7908, 0.5826], ["O", 0.3681, 0.7616, 0.6668], ["Ti", 0.8003, 0.2436, 0.4857], ["O", 0.9048, 0.9658, 0.5398], ["O", 0.4265, 0.3609, 0.6406], ["O", 0.1098, 0.5872, 0.6], ["Ca", 0.6638, 0.3784, 0.7839], ["Ti", 0.9326, 0.6441, 0.7197], ["O", 0.7164, 0.3262, 0.4372], ["O", 0.9063, 0.8202, 0.7297], ["O", 0.0409, 0.1809, 0.3691], ["Ti", 0.5851, 0.854, 0.6444], ["Ti", 0.7317, 0.0972, 0.7955], ["O", 0.7309, 0.8317, 0.461], ["Ca", 0.2057, 0.2764, 0.6802], ["Ca", 0.8429, 0.1105, 0.582], ["Ca", 0.5502, 0.9134, 0.4548], ["O", 0.5679, 0.3027, 0.3449], ["Ti", 0.5434, 0.2288, 0.407], ["Ca", 0.9833, 0.4016, 0.7599], ["O", 0.7705, 0.6126, 0.4209], ["O", 0.4249, 0.1168, 0.2583], ["O", 0.4383, 0.6585, 0.4898], ["Ca", 0.0695, 0.9545, 0.3765], ["Ti", 0.4572, 0.0506, 0.3156], ["O", 0.9751, 0.5697, 0.4442], ["O", 0.2384, 0.4939, 0.6589], ["O", 0.4084, 0.8682, 0.865], ["Ti", 0.0387, 0.4011, 0.6343], ["H", 0.0074, 0.8068, 0.2143], ["H", 0.2518, 0.9173, 0.1963], ["H", 0.8622, 0.777, 0.1922], ["H", 0.1892, 0.2435, 0.2871], ["H", 0.4277, 0.1747, 0.9182], ["H", 0.0671, 0.1912, 0.7773], ["H", 0.2774, 0.6073, 0.8904], ["H", 0.4113, 0.2497, 0.84]]}, "definitions": "The barrier for holes is the channel's valence edge less the insulator's, and that for electrons is the insulator's conduction edge less the channel's. By our own rule, the glass's valence edge passes over one filled level for every 20 anions, which in oxides usually puts it 0.2 to 0.7 eV under the highest, and with nitrogen can put it further. Its conduction edge passes over up to as many empty levels that are spread over fewer than ten atoms.", "run_times": ["r²SCAN and HSE06 on the channel in our DFT code, 2 runs (3 to 12 atoms): 8 to 30 s each on 16 vCPUs (AMD EPYC, Intel Xeon).", "melt, quench and vibrations of the glass with PET-MAD, 6 runs (104 atoms): 1,650 to 1,858 s each on 4 vCPUs (AMD EPYC).", "r²SCAN relaxation of the glass in our DFT code, 6 runs (104 atoms): 216 to 1,390 s each on 16 vCPUs (AMD EPYC, Intel Xeon).", "levels of the glass in our DFT code, once with HSE06 and twice with dielectric-dependent PBE0, 6 runs (104 atoms): 281 to 527 s each on 16 vCPUs (AMD EPYC, Intel Xeon).", "melt and quench of the film with PET-MAD, 16 runs (129 atoms): 1,978 to 2,831 s each on 4 vCPUs (AMD EPYC).", "relaxation of the sheet on the film with PET-MAD and D3, 16 runs (165 atoms): 422 to 698 s each on 4 vCPUs (AMD EPYC).", "r²SCAN+rVV10 relaxation of the stack in our DFT code, 15 runs (165 atoms): 76 to 164 s each on 16 vCPUs (AMD EPYC, Intel Xeon).", "r²SCAN+rVV10 relaxation of the stack in our DFT code, with no result as it stopped with an error, 2 runs: 243 to 334 s each on 16 vCPUs (AMD EPYC)."]}